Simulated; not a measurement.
{"formula": "CuSeO4", "space_group": "P2_1/m", "property": "infrared spectrum", "method": {"name": "r²SCAN, from the harmonic vibrations at Γ and the Born charges, with those charges from Berry phases, and with the electronic permittivity in HSE06", "program": "dft", "known_error": "In our tests of r²SCAN on 200 measured infrared and Raman lines of 41 crystals, half of the frequencies were within 1.6% and nine in ten within 7%, soft ones worst, but no intensity was compared with a measurement; none of those tests was on a magnet."}, "notes": ["In our tests HSE06's electronic permittivity was 5% below the measured one in MnO, and 7 to 25% below PBEsol+U's in four oxides.", "By symmetry, the optical modes are 9Ag + 6Bg, seen in Raman spectra alone; and 8Au + 10Bu, seen in infrared spectra alone.", "Only a few kinds of bond are examined in naming a mode's motion, so it may also stretch others.", "The lines are at their harmonic, transverse frequencies. Stability away from Γ wasn't calculated. Intensities are areas, averaged over directions and for a mole of the formula as it's written. A relative one has the largest as 100, and is null where symmetry forbids the line. Brackets give the direction of the field that is absorbed. Only the main shares of the kinetic energy are given.", "The remaining notes are on the crystal's structure and ground state.", "r²SCAN binds monovalent Cu in oxides too weakly against divalent Cu and the metal, by about 0.1 eV for each Cu atom in our test against measurement. So it makes Cu₂O unstable against CuO and Cu, though the real one is stable.", "r²SCAN can choose the wrong magnetic order, or give one to a crystal that really has none."], "caution": "Some of these results are doubtful; see the notes after them.", "structure": {"cell": {"a": 4.706, "b": 6.535, "c": 5.088, "beta": 110.8}, "sites": [["Cu", "2a", 0, 0, 0], ["Se", "2e", 0.3611, 0.25, 0.6696], ["O", "2e", 0.2841, 0.25, 0.331], ["O", "2e", 0.7467, 0.25, 0.8303], ["O", "4f", 0.2374, 0.0383, 0.7662]], "relaxed_in": "r²SCAN", "starting_structure": "a calculated one from the Materials Project"}, "values": {"infrared_active_lines": 18, "strongest_line_cm-1": 697, "its_intensity_km_per_mol": 696, "total_intensity_km_per_mol": 2988, "highest_polar_longitudinal_frequency_cm-1": 955, "lines": [{"frequency_cm-1": 84, "symmetry": "Au (∥ b)", "relative_intensity": 1, "raman_active": false, "kinetic_energy": "Cu 84%"}, {"frequency_cm-1": 129, "symmetry": "Ag", "relative_intensity": null, "raman_active": true, "kinetic_energy": "O 62%, Se 38%", "motion": "shifts SeO₄ groups"}, {"frequency_cm-1": 131, "symmetry": "Bg", "relative_intensity": null, "raman_active": true, "kinetic_energy": "Se 61%, O 39%", "motion": "shifts SeO₄ groups"}, {"frequency_cm-1": 148, "symmetry": "Bu (⊥ b)", "relative_intensity": 15, "raman_active": false, "kinetic_energy": "Cu 64%, O 31%"}, {"frequency_cm-1": 152, "symmetry": "Au (∥ b)", "relative_intensity": 0, "raman_active": false, "kinetic_energy": "Cu 51%, O 49%"}, {"frequency_cm-1": 164, "symmetry": "Bu (⊥ b)", "relative_intensity": 1, "raman_active": false, "kinetic_energy": "O 84%", "motion": "turns SeO₄ groups"}, {"frequency_cm-1": 177, "symmetry": "Ag", "relative_intensity": null, "raman_active": true, "kinetic_energy": "O 77%, Se 23%", "motion": "turns SeO₄ groups"}, {"frequency_cm-1": 187, "symmetry": "Au (∥ b)", "relative_intensity": 1, "raman_active": false, "kinetic_energy": "O 66%, Cu 34%"}, {"frequency_cm-1": 189, "symmetry": "Ag", "relative_intensity": null, "raman_active": true, "kinetic_energy": "Se 62%, O 38%", "motion": "shifts SeO₄ groups"}, {"frequency_cm-1": 198, "symmetry": "Au (∥ b)", "relative_intensity": 5, "raman_active": false, "kinetic_energy": "Cu 62%, O 21%, Se 17%"}, {"frequency_cm-1": 204, "symmetry": "Bg", "relative_intensity": null, "raman_active": true, "kinetic_energy": "O 100%", "motion": "turns SeO₄ groups"}, {"frequency_cm-1": 232, "symmetry": "Bu (⊥ b)", "relative_intensity": 16, "raman_active": false, "kinetic_energy": "Cu 71%, O 27%"}, {"frequency_cm-1": 291, "symmetry": "Au (∥ b)", "relative_intensity": 10, "raman_active": false, "kinetic_energy": "O 83%", "motion": "bends SeO₄ groups"}, {"frequency_cm-1": 296, "symmetry": "Bu (⊥ b)", "relative_intensity": 3, "raman_active": false, "kinetic_energy": "Cu 64%, O 20%, Se 16%"}, {"frequency_cm-1": 313, "symmetry": "Bg", "relative_intensity": null, "raman_active": true, "kinetic_energy": "O 100%", "motion": "turns SeO₄ groups"}, {"frequency_cm-1": 341, "symmetry": "Bu (⊥ b)", "relative_intensity": 9, "raman_active": false, "kinetic_energy": "O 68%, Se 28%", "motion": "bends SeO₄ groups"}, {"frequency_cm-1": 347, "symmetry": "Ag", "relative_intensity": null, "raman_active": true, "kinetic_energy": "O 89%", "motion": "bends SeO₄ groups"}, {"frequency_cm-1": 368, "symmetry": "Bu (⊥ b)", "relative_intensity": 11, "raman_active": false, "kinetic_energy": "O 61%, Se 32%", "motion": "bends SeO₄ groups"}, {"frequency_cm-1": 376, "symmetry": "Ag", "relative_intensity": null, "raman_active": true, "kinetic_energy": "O 82%, Se 18%", "motion": "bends SeO₄ groups"}, {"frequency_cm-1": 404, "symmetry": "Bg", "relative_intensity": null, "raman_active": true, "kinetic_energy": "O 94%", "motion": "stretches Cu–O"}, {"frequency_cm-1": 423, "symmetry": "Ag", "relative_intensity": null, "raman_active": true, "kinetic_energy": "O 92%", "motion": "bends SeO₄ groups"}, {"frequency_cm-1": 439, "symmetry": "Au (∥ b)", "relative_intensity": 6, "raman_active": false, "kinetic_energy": "O 81%, Cu 17%", "motion": "stretches Cu–O"}, {"frequency_cm-1": 464, "symmetry": "Bu (⊥ b)", "relative_intensity": 31, "raman_active": false, "kinetic_energy": "O 85%", "motion": "bends SeO₄ groups"}, {"frequency_cm-1": 492, "symmetry": "Bg", "relative_intensity": null, "raman_active": true, "kinetic_energy": "O 87%", "motion": "bends SeO₄ groups"}, {"frequency_cm-1": 509, "symmetry": "Au (∥ b)", "relative_intensity": 26, "raman_active": false, "kinetic_energy": "O 73%, Se 16%", "motion": "bends SeO₄ groups"}, {"frequency_cm-1": 679, "symmetry": "Ag", "relative_intensity": null, "raman_active": true, "kinetic_energy": "O 84%, Se 16%", "motion": "stretches Se–O antisymmetrically"}, {"frequency_cm-1": 697, "symmetry": "Bu (⊥ b)", "relative_intensity": 100, "raman_active": false, "kinetic_energy": "O 86%", "motion": "stretches Se–O antisymmetrically"}, {"frequency_cm-1": 843, "symmetry": "Ag", "relative_intensity": null, "raman_active": true, "kinetic_energy": "O 97%", "motion": "stretches Se–O"}, {"frequency_cm-1": 846, "symmetry": "Bu (⊥ b)", "relative_intensity": 45, "raman_active": false, "kinetic_energy": "O 95%", "motion": "stretches Se–O"}, {"frequency_cm-1": 853, "symmetry": "Au (∥ b)", "relative_intensity": 66, "raman_active": false, "kinetic_energy": "O 83%, Se 17%", "motion": "stretches Se–O antisymmetrically"}, {"frequency_cm-1": 863, "symmetry": "Ag", "relative_intensity": null, "raman_active": true, "kinetic_energy": "O 79%, Se 21%", "motion": "stretches Se–O antisymmetrically"}, {"frequency_cm-1": 873, "symmetry": "Bu (⊥ b)", "relative_intensity": 82, "raman_active": false, "kinetic_energy": "O 79%, Se 21%", "motion": "stretches Se–O antisymmetrically"}, {"frequency_cm-1": 887, "symmetry": "Bg", "relative_intensity": null, "raman_active": true, "kinetic_energy": "O 80%, Se 20%", "motion": "stretches Se–O antisymmetrically"}]}, "ground_state": {"method": "r²SCAN", "program": "dft", "energy_above_hull_meV_per_atom": 13, "magnetic_order": "antiferromagnetic"}, "notes_on_the_results": {"notes": ["The second strongest line, at 873 cm⁻¹, is 82% as strong as the strongest, so a small error could make them change places.", "The Born charges, as means over directions and each element's atoms, are 2.24 for Cu, 3.91 for Se and −1.54 for O. A line's dipole needn't follow from the mean Born charges, since their principal values run from −2.94 to −0.80 for O.", "The remaining notes are on the crystal's structure and ground state.", "The crystal's relaxation began in space group Cmcm with 12 atoms in the primitive cell, and didn't keep that symmetry.", "The crystal lies 13 meV per atom above another structure of this formula, one from the Materials Project in space group Pnma.", "Without a U, the gap in r²SCAN of a compound with moments on an open d shell can be several times too narrow."]}, "run_times": {"this_property": ["r²SCAN finite-difference Γ-point phonons with their ground state (24 atoms, 90 k-points, spin-polarised): 33 min on 16 vCPUs (AMD EPYC).", "r²SCAN single point with Berry-phase polarisation, 22 runs (24 atoms, 192 k-points, spin-polarised): 3.0 to 5.7 min each on 16 vCPUs, summing to 1.7 h.", "HSE06 single point (24 atoms, 30 k-points, spin-polarised): 49 s on 16 vCPUs (AMD EPYC).", "HSE06 DFPT permittivity and Born charges with their ground state (24 atoms, 30 k-points, spin-polarised): 18 min on 32 vCPUs (AMD EPYC).", "Together these used 45 vCPU-hours."]}}